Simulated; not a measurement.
{"material": "monolayer MoSSe (S side down) on Ti(10-11)", "family": "contacts to monolayer semiconductors", "design": {"channel": "S-down-MoSSe", "contact": "Ti", "face": "(10-11)"}, "system": "monolayer MoSSe (S side down) on Ti(10-11)", "channel": "MoSSe (S side down)", "contact": "Ti", "contact_structure": "hcp", "contact_face": "(10-11)", "method": "One unstrained sheet on a slab of the contact, relaxed in r²SCAN+rVV10 by our DFT code, with 0.1 eV of Gaussian smearing, from a structure that the learned potential PET-MAD had chosen and relaxed. The free sheet's HSE06 band edges, with spin–orbit shifts from r²SCAN in VASP, are placed by the electrostatic potential at the sheet's innermost atoms. The values are the cells' weighted mean.", "check_against_measurements": {"summary": "Against published spectra of 18 monolayers on clean conductors (such as those of Bruix et al.), hole barriers were 0.20 eV off (root mean square, and 0.64 at worst), and the change from one channel to another 0.13 eV off, while three monolayer transistors' electron barriers (Xing et al. and Liu et al.) were 0.16 to 0.63 eV under the calculated ones. The change from one contact to another is much less sure: in those spectra it was 0.23 eV off, no better than predicting no change (0.20), and in devices, mostly of thicker flakes that were calculated as one sheet, it was 0.34 eV off against 0.42, a gain that rests on one laboratory's series, with only 5 of 14 large calculated changes measured at half their size or more. One more measured contact gave no result, as its relaxation didn't settle. A later comparison, with one spectrum each of MoSSe, WSSe, PtTe₂, phosphorene, arsenene and PbI₂ (such as that of Sakano et al.), was worse: their hole barriers were 0.38 eV off (0.73 for phosphorene), and a change of channel 0.41 eV, against 0.73 for predicting none. Beyond those, only the dichalcogenides of Mo and W, PtSe₂, InSe and GaSe were compared. The other properties, the metallic compounds and most of the other contacts weren't.", "properties": {"electron barrier": {"bar": "missed, with an error of 0.23 eV in a change of contact in spectra, against 0.20 for predicting no change, though it met the bar in devices and, over all the spectra, for a change of channel", "least_change_taken_as_resolved": "0.45 eV"}, "hole barrier": {"bar": "missed, with an error of 0.23 eV in a change of contact in spectra, against 0.20 for predicting no change, though it met the bar in devices and, over all the spectra, for a change of channel", "least_change_taken_as_resolved": "0.45 eV"}}, "failed": {"a barrier's change between two contacts, against spectra": "an error in a change of 0.23 eV, against a bar of 0.40 and 0.20 for predicting no change, though it beat that against devices"}}, "limits": "This is an ideal, clean and static contact to an undoped sheet, unlike a metal that is evaporated straight onto one. The free sheet's edges are moved rigidly, which leaves out the contact's screening of the gap and the mixing of their states. Barriers read from transistors can be far lower. Only pure Fe, Co and Ni have spin, and no charge density wave is looked for, though a contact's free top layer can relax into one. The sheet can shift one thin slab's work function by up to about 0.3 eV.", "notes": ["its edges are moved with the potential at its middle, so once carriers enter a band that lies on one side, the barriers can be off by about 0.3 eV"], "caution": "Some of these results are doubtful; see the notes after them.", "definitions": "The electron barrier is the sheet's conduction edge less the Fermi level, and the hole barrier the Fermi level less its valence edge. The spacing is between the two facing planes of atoms. The work of separation parts the two without letting either relax.", "free_sheet": {"structure": "Janus 2H", "lattice_A": [3.237, 3.237], "ionisation_energy_eV": 6.376, "electron_affinity_eV": 4.429}, "values": {"electron_barrier_eV": 0.937, "hole_barrier_eV": 1.01, "work_function_of_slab_underside_eV": 4.054, "vacuum_level_change_on_adding_sheet_eV": 0.387, "rigid_work_of_separation_J_per_m2": 3.715, "spacing_between_outer_planes_A": 1.58}, "cells": [{"contact_thickness": "8 planes", "contact_strains": [0.0347, -0.0064], "area_A2": 63.51, "weight": 0.5, "values": {"electron_barrier_eV": 0.932, "hole_barrier_eV": 1.015, "work_function_of_slab_underside_eV": 4.056, "vacuum_level_change_on_adding_sheet_eV": 0.38, "rigid_work_of_separation_J_per_m2": 3.707, "spacing_between_outer_planes_A": 1.581}, "largest_force_eV_per_A": 0.023, "structure_from_learned_potential": {"cell_A": [[0.0, 5.606, 0.0], [-11.328, -2.803, 0.0], [0.0, 0.0, 25.903]], "symbols": ["Mo", "S", "Se", "Mo", "S", "Se", "Mo", "S", "Se", "Mo", "S", "Se", "Mo", "S", "Se", "Mo", "S", "Se", "Mo", "S", "Se", "Ti", "Ti", "Ti", "Ti", "Ti", "Ti", "Ti", "Ti", "Ti", "Ti", "Ti", "Ti", "Ti", "Ti", "Ti", "Ti", "Ti", "Ti", "Ti", "Ti", "Ti", "Ti", "Ti", "Ti", "Ti", "Ti", "Ti", "Ti", "Ti", "Ti", "Ti", "Ti"], "positions_A": [[-19.065, 1.047, 17.096], [-19.032, 2.859, 15.404], [-18.968, 2.891, 18.771], [-15.707, 1.09, 17.024], [-15.785, 3.116, 15.248], [-15.757, 2.92, 18.702], [-17.384, 3.828, 17.048], [-17.45, 5.755, 15.439], [-17.348, 5.731, 18.674], [-12.47, 0.79, 17.101], [-12.456, 2.847, 15.773], [-12.571, 2.854, 18.658], [-14.266, 3.974, 17.019], [-14.14, 5.873, 15.235], [-14.188, 5.713, 18.771], [-9.351, 0.885, 17.13], [-9.272, 2.716, 15.466], [-9.244, 2.802, 18.808], [-10.764, 3.876, 17.159], [-10.875, 5.524, 15.382], [-10.912, 5.651, 18.903], [0.4, 0.559, 13.897], [-2.281, -0.567, 13.778], [-4.905, -1.441, 13.762], [-7.817, -1.817, 13.871], [-0.862, 2.877, 13.4], [-3.551, 1.782, 13.403], [-6.315, 1.176, 13.751], [-9.308, 0.823, 13.733], [-10.24, -1.238, 11.564], [-1.743, 0.864, 11.564], [-4.575, 0.163, 11.564], [-7.407, -0.538, 11.564], [-11.002, 1.592, 11.382], [-2.506, 3.694, 11.382], [-5.338, 2.994, 11.382], [-8.17, 2.293, 11.382], [-9.151, 0.327, 9.401], [-0.654, 2.429, 9.401], [-3.486, 1.728, 9.401], [-6.319, 1.027, 9.401], [-9.913, -2.449, 9.022], [-1.417, -0.347, 9.022], [-4.249, -1.048, 9.022], [-7.081, -1.748, 9.022], [-8.062, 1.891, 7.325], [-10.894, 1.191, 7.325], [-2.398, 3.293, 7.325], [-5.23, 2.592, 7.325], [-8.824, -0.884, 7.0], [-0.328, 1.218, 7.0], [-3.16, 0.517, 7.0], [-5.992, -0.184, 7.0]]}, "structure_after_dft": {"cell_A": [[0.0, 5.606, 0.0], [-11.328, -2.803, 0.0], [0.0, 0.0, 25.903]], "symbols": ["Mo", "S", "Se", "Mo", "S", "Se", "Mo", "S", "Se", "Mo", "S", "Se", "Mo", "S", "Se", "Mo", "S", "Se", "Mo", "S", "Se", "Ti", "Ti", "Ti", "Ti", "Ti", "Ti", "Ti", "Ti", "Ti", "Ti", "Ti", "Ti", "Ti", "Ti", "Ti", "Ti", "Ti", "Ti", "Ti", "Ti", "Ti", "Ti", "Ti", "Ti", "Ti", "Ti", "Ti", "Ti", "Ti", "Ti", "Ti", "Ti"], "positions_A": [[-19.055, 0.998, 17.092], [-19.048, 2.829, 15.387], [-18.99, 2.854, 18.754], [-15.798, 1.054, 17.032], [-15.82, 3.091, 15.241], [-15.774, 2.896, 18.681], [-17.409, 3.819, 17.047], [-17.467, 5.708, 15.435], [-17.384, 5.691, 18.707], [-12.45, 0.77, 17.128], [-12.459, 2.811, 15.787], [-12.608, 2.842, 18.701], [-14.284, 3.942, 16.98], [-14.219, 5.887, 15.244], [-14.22, 5.694, 18.735], [-9.386, 0.865, 17.136], [-9.292, 2.683, 15.455], [-9.267, 2.782, 18.808], [-10.796, 3.86, 17.175], [-10.93, 5.5, 15.403], [-10.921, 5.63, 18.924], [0.398, 0.491, 13.871], [-2.228, -0.62, 13.783], [-4.859, -1.512, 13.812], [-7.808, -1.856, 13.895], [-0.816, 2.818, 13.362], [-3.503, 1.709, 13.438], [-6.268, 1.137, 13.783], [-9.315, 0.792, 13.756], [-10.24, -1.238, 11.535], [-1.743, 0.864, 11.535], [-4.575, 0.163, 11.535], [-7.407, -0.538, 11.535], [-11.002, 1.592, 11.352], [-2.506, 3.694, 11.352], [-5.338, 2.994, 11.352], [-8.17, 2.293, 11.352], [-9.151, 0.327, 9.394], [-0.654, 2.429, 9.394], [-3.486, 1.728, 9.394], [-6.319, 1.027, 9.394], [-9.913, -2.449, 9.077], [-1.417, -0.347, 9.077], [-4.249, -1.048, 9.077], [-7.081, -1.748, 9.077], [-8.062, 1.891, 7.319], [-10.894, 1.191, 7.319], [-2.398, 3.293, 7.319], [-5.23, 2.592, 7.319], [-8.824, -0.884, 6.995], [-0.328, 1.218, 6.995], [-3.16, 0.517, 6.995], [-5.992, -0.184, 6.995]]}}, {"contact_thickness": "10 planes", "contact_strains": [0.0347, -0.0064], "area_A2": 63.51, "weight": 0.5, "values": {"electron_barrier_eV": 0.942, "hole_barrier_eV": 1.005, "work_function_of_slab_underside_eV": 4.052, "vacuum_level_change_on_adding_sheet_eV": 0.395, "rigid_work_of_separation_J_per_m2": 3.724, "spacing_between_outer_planes_A": 1.579}, "largest_force_eV_per_A": 0.027, "structure_from_learned_potential": {"cell_A": [[0.0, 5.606, 0.0], [-11.328, -2.803, 0.0], [0.0, 0.0, 28.095]], "symbols": ["Mo", "S", "Se", "Mo", "S", "Se", "Mo", "S", "Se", "Mo", "S", "Se", "Mo", "S", "Se", "Mo", "S", "Se", "Mo", "S", "Se", "Ti", "Ti", "Ti", "Ti", "Ti", "Ti", "Ti", "Ti", "Ti", "Ti", "Ti", "Ti", "Ti", "Ti", "Ti", "Ti", "Ti", "Ti", "Ti", "Ti", "Ti", "Ti", "Ti", "Ti", "Ti", "Ti", "Ti", "Ti", "Ti", "Ti", "Ti", "Ti", "Ti", "Ti", "Ti", "Ti", "Ti", "Ti", "Ti", "Ti"], "positions_A": [[-20.222, 3.121, 19.243], [-20.291, 5.044, 17.634], [-20.189, 5.02, 20.872], [-17.105, 3.266, 19.211], [-16.983, 5.165, 17.424], [-17.028, 5.004, 20.965], [-18.551, 5.983, 19.219], [-18.624, 8.012, 17.44], [-18.595, 7.816, 20.895], [-13.604, 3.166, 19.352], [-13.716, 4.817, 17.576], [-13.753, 4.942, 21.095], [-15.31, 5.687, 19.294], [-15.296, 7.745, 17.967], [-15.411, 7.752, 20.851], [-10.576, 3.137, 19.292], [-10.543, 4.952, 17.601], [-10.479, 4.984, 20.964], [-12.191, 5.784, 19.324], [-12.111, 7.614, 17.66], [-12.085, 7.698, 21.003], [0.671, 0.278, 16.067], [-2.44, -0.142, 16.094], [-5.12, -1.276, 15.972], [-7.741, -2.157, 15.961], [-0.817, 2.921, 15.933], [-3.699, 2.174, 15.593], [-6.384, 1.071, 15.594], [-9.149, 0.464, 15.954], [-10.24, -1.238, 13.752], [-1.743, 0.864, 13.752], [-4.575, 0.163, 13.752], [-7.407, -0.538, 13.752], [-11.002, 1.592, 13.555], [-2.506, 3.694, 13.555], [-5.338, 2.994, 13.555], [-8.17, 2.293, 13.555], [-9.151, 0.327, 11.63], [-0.654, 2.429, 11.63], [-3.486, 1.728, 11.63], [-6.319, 1.027, 11.63], [-9.913, -2.449, 11.273], [-1.417, -0.347, 11.273], [-4.249, -1.048, 11.273], [-7.081, -1.748, 11.273], [-8.062, 1.891, 9.412], [-10.894, 1.191, 9.412], [-2.398, 3.293, 9.412], [-5.23, 2.592, 9.412], [-8.824, -0.884, 9.0], [-0.328, 1.218, 9.0], [-3.16, 0.517, 9.0], [-5.992, -0.184, 9.0], [-6.973, 3.456, 7.34], [-9.805, 2.756, 7.34], [-1.309, 4.858, 7.34], [-4.141, 4.157, 7.34], [-7.736, 0.68, 7.0], [-10.568, -0.02, 7.0], [-2.071, 2.082, 7.0], [-4.903, 1.381, 7.0]]}, "structure_after_dft": {"cell_A": [[0.0, 5.606, 0.0], [-11.328, -2.803, 0.0], [0.0, 0.0, 28.095]], "symbols": ["Mo", "S", "Se", "Mo", "S", "Se", "Mo", "S", "Se", "Mo", "S", "Se", "Mo", "S", "Se", "Mo", "S", "Se", "Mo", "S", "Se", "Ti", "Ti", "Ti", "Ti", "Ti", "Ti", "Ti", "Ti", "Ti", "Ti", "Ti", "Ti", "Ti", "Ti", "Ti", "Ti", "Ti", "Ti", "Ti", "Ti", "Ti", "Ti", "Ti", "Ti", "Ti", "Ti", "Ti", "Ti", "Ti", "Ti", "Ti", "Ti", "Ti", "Ti", "Ti", "Ti", "Ti", "Ti", "Ti", "Ti"], "positions_A": [[-20.27, 3.12, 19.242], [-20.33, 5.006, 17.628], [-20.247, 4.989, 20.905], [-17.144, 3.243, 19.177], [-17.085, 5.193, 17.448], [-17.086, 4.998, 20.931], [-18.67, 5.963, 19.227], [-18.679, 7.996, 17.438], [-18.636, 7.805, 20.877], [-13.659, 3.163, 19.373], [-13.802, 4.799, 17.598], [-13.78, 4.93, 21.128], [-15.307, 5.674, 19.331], [-15.32, 7.713, 17.989], [-15.47, 7.75, 20.9], [-10.586, 3.098, 19.289], [-10.582, 4.931, 17.584], [-10.523, 4.956, 20.949], [-12.25, 5.767, 19.333], [-12.154, 7.587, 17.653], [-12.129, 7.687, 21.002], [0.653, 0.246, 16.09], [-2.47, -0.202, 16.079], [-5.088, -1.322, 15.985], [-7.719, -2.212, 16.009], [-0.845, 2.894, 15.957], [-3.653, 2.124, 15.536], [-6.341, 1.01, 15.639], [-9.12, 0.428, 15.985], [-10.24, -1.238, 13.738], [-1.743, 0.864, 13.738], [-4.575, 0.163, 13.738], [-7.407, -0.538, 13.738], [-11.002, 1.592, 13.538], [-2.506, 3.694, 13.538], [-5.338, 2.994, 13.538], [-8.17, 2.293, 13.538], [-9.151, 0.327, 11.605], [-0.654, 2.429, 11.605], [-3.486, 1.728, 11.605], [-6.319, 1.027, 11.605], [-9.913, -2.449, 11.28], [-1.417, -0.347, 11.28], [-4.249, -1.048, 11.28], [-7.081, -1.748, 11.28], [-8.062, 1.891, 9.394], [-10.894, 1.191, 9.394], [-2.398, 3.293, 9.394], [-5.23, 2.592, 9.394], [-8.824, -0.884, 9.056], [-0.328, 1.218, 9.056], [-3.16, 0.517, 9.056], [-5.992, -0.184, 9.056], [-6.973, 3.456, 7.32], [-9.805, 2.756, 7.32], [-1.309, 4.858, 7.32], [-4.141, 4.157, 7.32], [-7.736, 0.68, 6.978], [-10.568, -0.02, 6.978], [-2.071, 2.082, 6.978], [-4.903, 1.381, 6.978]]}}], "notes_on_the_results": {"notes": ["in the first cell, the learned potential slid the contact's top layer out of its crystal's stacking, and DFT left it 0.6 Å out without trying the crystal's own, so the barriers and the step in the vacuum level include any change that this makes in the contact", "in the first cell, the atoms of the sheet's lowest plane lie from 1.40 to 1.95 Å over the contact's top plane, and the barriers are means over places that differ by up to 0.28 eV", "in the second cell, the learned potential slid the contact's top layer out of its crystal's stacking, and DFT left it 0.6 Å out without trying the crystal's own, so the barriers and the step in the vacuum level include any change that this makes in the contact", "in the second cell, the atoms of the sheet's lowest plane lie from 1.40 to 1.95 Å over the contact's top plane, and the barriers are means over places that differ by up to 0.29 eV", "the sheet is polar, so its ionisation energy and affinity are those of the side that faces the contact; on the free sheet's far side the vacuum level differs from that side's by −0.74 eV, in r²SCAN", "a bond in the sheet has changed by over 10%, so the barriers only say where the free sheet's edges would lie"]}, "run_times": ["starting structure from the learned potential PET-MAD, 2 runs (53 to 61 atoms): 73 to 80 s each on 16 vCPUs (AMD EPYC).", "r²SCAN+rVV10 relaxation in our DFT code, 2 runs (53 to 61 atoms): 398 to 499 s each on 16 vCPUs (AMD EPYC).", "r²SCAN+rVV10 single point in our DFT code, 2 runs (53 to 61 atoms): 160 to 243 s each on 16 vCPUs (AMD EPYC, Intel Xeon).", "r²SCAN+rVV10 single points on the whole and its two parts in our DFT code, 2 runs (53 to 61 atoms): 180 to 186 s each on 16 vCPUs (AMD EPYC, Intel Xeon)."]}